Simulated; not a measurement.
{"formula": "Sr2Bi2O5", "space_group": "P2_1/m", "property": "point defect", "of": {"defect": "Sr on Bi's site", "site": ["Bi", "2e", 0.617, 0.25, 0.0364]}, "method": {"name": "r²SCAN supercell at one k-point, searched from several starting structures in PBEsol, corrected for its size, and set against HSE06's band edges", "program": "VASP 6.6.1, with our DFT code for the band edges and the permittivity, and pydefect 0.10.1 for the correction"}, "structure": {"cell": {"a": 7.433, "b": 6.186, "c": 7.666, "beta": 104.49}, "sites": [["Sr", "2e", 0.1058, 0.25, 0.1495], ["Sr", "2e", 0.1325, 0.25, 0.6579], ["Bi", "2e", 0.617, 0.25, 0.0364], ["Bi", "2e", 0.6333, 0.25, 0.5256], ["O", "2e", 0.5162, 0.25, 0.7518], ["O", "4f", 0.1719, 0.5106, 0.4091], ["O", "4f", 0.1865, 0.5106, 0.9276]], "relaxed_in": "r²SCAN", "starting_structure": "a calculated one from the Materials Project"}, "values": {"host_band_gap_eV": 3.21, "stable_charges": [2, 1, 0, -1], "transition_levels": [{"charges": "+2/+1", "above_valence_band_eV": 0.42, "below_conduction_band_eV": 2.79}, {"charges": "+1/0", "above_valence_band_eV": 0.98, "below_conduction_band_eV": 2.23}, {"charges": "0/-1", "above_valence_band_eV": 0.99, "below_conduction_band_eV": 2.22}], "formation_energy_with_fermi_level_at_valence_band_top_eV": {"+3": 1.4, "+2": 0.68, "+1": 1.1, "0": 2.08, "-1": 3.08}, "formation_energy_with_fermi_level_in_mid_gap_eV": 1.47, "growth_for_these_energies": {"favours_the_defect": "most", "chemical_potentials_from_elements_at_0_K_eV": {"Sr": -4.85, "Bi": -1.98}, "in_equilibrium_with": ["O₂ gas at 1000 K and 1 bar", "solid SrO from the Materials Project"]}, "opposite_growth": {"chemical_potentials_from_elements_at_0_K_eV": {"Sr": -3.92, "Bi": 0.0}, "in_equilibrium_with": ["elemental Bi", "solid SrBi₂O₄ from the Materials Project"], "adds_to_formation_energy_eV": 1.05}, "unpaired_electrons": {"+2": 1, "+1": 0, "0": 1, "-1": 0}, "capture_of_a_carrier": {"charge_before": 0, "captures": "electron", "zero_phonon_line_eV": 2.22, "relaxation_energy_eV": 0.83, "mean_phonon_energy_meV": 35, "huang_rhys_factor": 23.7, "classical_barrier_to_nonradiative_capture_eV": 0.58, "emission_peak_if_radiative_eV": 1.39, "emission_width_at_300_K_eV": 0.52}}, "ground_state": {"method": "r²SCAN", "program": "our DFT code", "energy_above_hull_meV_per_atom": 0, "magnetic_order": "none"}, "notes_on_the_results": {"notes": ["Charges from +3 to −1 were calculated, in a supercell of 54 atoms whose images lie 9.7 Å apart. There, at one mean-value k-point, away from Γ, VASP relaxed 19 defect structures with PBEsol, and then, with r²SCAN, the best at each charge that the defect held. A relaxation stops, often at its first step in the second functional, once it is predicted to gain under 4 meV more in the first or 8 meV in the second, and that gain is counted. One that runs out of steps may have up to 50 meV left. The size correction (after Kumagai and Oba) uses a static permittivity of 8.6 to 10.5 by axis. Of two sites it is on the one that is lowest at a charge of −1, by 0.21 eV in PBEsol. Its other charges were started only there, and on another site its levels may differ.", "Aligned by the mean electrostatic potential, HSE06's valence-band top lies 0.42 eV below r²SCAN's, and its conduction-band bottom 0.13 eV above r²SCAN's, whose gap is 2.66 eV with the supercell's settings. These values leave out spin–orbit coupling, which narrows the ground state's gap by 0.06 eV. Unless it is said below, a deep level stays put while those edges move, so its depth changes by that edge's shift.", "At a charge of −1, it has 3 O at 2.31 to 2.34 Å, where Bi had 3 O at 2.05 to 2.12 Å, and lies 0.3 Å off the site. At a charge of 0, with one unpaired electron and 91% of the atoms' spin on two O, it has 5 O at 2.31 to 2.74 Å, where Bi had 3 O at 2.05 to 2.12 Å, and lies 0.5 Å off the site. At a charge of +1, it has 5 O at 2.30 to 2.69 Å, where Bi had 3 O at 2.05 to 2.12 Å, and lies 0.8 Å off the site, and 2 O atoms have moved 1.0 to 1.1 Å off their sites, and two O have formed a bond of 1.52 Å. At a charge of +2, with one unpaired electron and 91% of the atoms' spin on two O, it has 5 O at 2.29 to 2.58 Å, where Bi had 3 O at 2.05 to 2.12 Å, and lies 1.0 Å off the site, and 2 O atoms have moved 0.9 to 1.0 Å off their sites, and two O have formed a bond of 1.38 Å.", "At a charge of 0 the defect can capture an electron from the conduction-band bottom, which frees 2.22 eV. The atoms then move, by 3.1 amu^½ Å in mass-weighted distance, and give 0.83 eV to phonons, so the emission peaks at 1.39 eV. Of that relaxation, 0.27 eV is the correction for the cell's size, mostly for the ions' polarisation beyond it. The motion and its forces are only those within the cell. By the forces that set off that motion, the phonons' mean energy is 35 meV, and so the Huang–Rhys factor is 24. That makes the band 0.40 eV wide at half its height in the cold, and 0.52 eV at 300 K. The two states' parabolas cross 0.58 eV up, which is the classical barrier to capture without light. Any error in HSE06's gap passes into these energies. Stiff modes rule the phonons' mean energy, so the Huang–Rhys factor is a lower bound. In our tests in GaN, this method's emission peaks were 0.15 to 0.9 eV too low.", "O₂ is taken as no richer than at 1000 K and 1 bar, and all else is at 0 K. With the Fermi level less than 0.13 eV below the conduction-band bottom its energy is below zero, so it would form until it had pushed the Fermi level back.", "At a charge of +3, where it isn't stable, the last carriers may be the band's own, which only so small a cell holds near the defect. The charge 0 is stable by only 0.01 eV, which is within this method's error, so it may not be stable at all. This Sr has no valence electron left to give once the defect's charge is −1, so at +1 the further holes are on the host's atoms. Only the nearest neighbours are listed, so longer bonds may be left out. In such a compound of Bi, HSE06's gap may be too wide as well as too narrow, and the levels' depths err with it. The edges' error also passes into the formation energies of charged states, and of those with a shallow or localised carrier.", "The remaining notes are on the crystal's structure and ground state.", "Without spin–orbit coupling, a wide gap in r²SCAN of an oxide of Bi is typically within about 10% of the measured edge of absorption."], "on_the_method": {"known_error": "This sort of defect wasn't checked systematically, but donors' levels deeper than 0.1 eV were 0.4 eV from measured ones on average, and anion vacancies' 0.6 eV; formation energies were 0.5 eV off for Schottky and Frenkel pairs, nearly all in halides, and a like calculation of neutral oxygen vacancies was 0.8 eV off."}}, "run_times": {"this_property": ["Our DFT code, r²SCAN single point (18 atoms, 24 k-points): 19 s on 4 vCPUs (Intel Xeon Platinum 8259CL).", "Our DFT code, HSE06 single point with band energies (18 atoms, 24 k-points, bands at 3 k-points): 1.8 min on 16 vCPUs (AMD EPYC).", "Our DFT code, r²SCAN single point with band energies (18 atoms, 75 k-points, bands at 4 k-points): 19 s on 4 vCPUs (AMD EPYC).", "Our DFT code, r²SCAN DFPT Γ-point phonons, permittivity and Born charges with their ground state (18 atoms, 48 k-points, further k-points of its own for the field's response): 92 s on 16 vCPUs (AMD EPYC).", "pydefect, finite-size charge corrections, 22 runs: 2 to 3 s each on 4 vCPUs, summing to 49 s.", "Its runs, timed or not, include those on the perfect crystal, and any on an element, but not those behind its hull of competing phases."]}}